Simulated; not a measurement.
{"material": "amorphous La₂Sr₂O₅ on GaN", "family": "amorphous insulators on GaN and silicon carbide", "design": {"channel": "GaN", "host": "Sr", "guest": "La", "share": 0.5, "nitrogen": 0}, "what": "one periodic stack of amorphous La₂Sr₂O₅ and GaN(0001), with two interfaces", "formula": "Ga120La22Sr22H18N120O64", "method": "Quenched from the melt with the learned potential PET-MAD, and partly relaxed in r²SCAN with the channel's inner planes held. The barriers use this stack's line-up, HSE06 edges for the channel, and dielectric-dependent PBE0 edges for the vibrating glass. The channel is two mirrored halves, whose backs are capped with hydrogen and face each other across a gap.", "check_against_measurements": {"summary": "Barriers for holes were compared with 18 photoemission values from three groups, mostly of simple oxides on GaN. A change of insulator within one group's values was 0.63 eV off, against 1.03 eV for predicting no change, but among the metal oxides alone it was hardly better than predicting no change. Barriers for electrons failed the same check (1.6 eV off, no better than no change), and oxynitrides, the interface's own dipole and the other properties are unchecked.", "properties": {"barrier for holes": {"bar": "missed, with an error in a change of 0.63 eV, where 0.5 was allowed and predicting no change gives 1.03", "least_change_taken_as_resolved": "0.65 eV"}}, "failed": {"barrier for electrons": "an error in a change of 1.63 eV, against a bar of 0.50 and 1.60 for predicting no change"}}, "known_limit": "Against 12 measured cases on GaN and SiC, ten of this method's conduction edges were within about 0.8 eV, as often high as low. MgO's was about 3 eV too low, and that of an oxide of Al and Ti 1.5 eV too high. So a change in the barrier for electrons between insulators was no better than predicting none.", "caveats": ["By our own rule, a cell is partly crystallised if its cations' strongest Bragg peak is over half a perfect crystal's. Glassy ones have 0.15 to 0.4 of it, and some lie between.", "The hybrid's gaps of these glasses can miss those of real films by about 2 eV either way. Silica's is 9.9 eV against a measured 8.9 (Afanas'ev and Stesmans, 2000), and MgO's barriers on GaN are 2.3 eV for holes and 0.1 for electrons, against a measured 1.2 and 2.8 (Supardan and colleagues, 2019)."], "against_photoemission": "This very pair wasn't compared. In the check's La₂O₃ on GaN, the barrier for holes is 0.97 eV below one group's measured value. This design may miss by another amount.", "quench_ps": 13.8, "partly_crystallised": false, "strongest_bragg_peak_of_the_cations": 0.33, "barriers_ev": {"electrons": 1.511, "holes": -0.124}, "r2scan_gap_at_one_k_point_ev": 1.338, "largest_force_left_ev_angstrom": 0.278, "structure_from_learned_potential": {"lattice_angstrom": [[9.567, 5.524, 0.0], [-9.567, 5.524, 0.0], [0.0, 0.0, 51.941]], "sites_fractional": [["Ga", 0.9973, 0.5101, 0.5415], ["Ga", 0.1733, 0.832, 0.5324], ["Ga", 0.9841, 0.9783, 0.54], ["Ga", 0.1633, 0.3297, 0.5323], ["Ga", 0.3306, 0.6577, 0.543], ["Ga", 0.3164, 0.1535, 0.5427], ["Ga", 0.5015, 0.4953, 0.5421], ["Ga", 0.6661, 0.8333, 0.5327], ["Ga", 0.5033, 0.9962, 0.5442], ["Ga", 0.6616, 0.3288, 0.5444], ["Ga", 0.8369, 0.686, 0.5403], ["Ga", 0.841, 0.1698, 0.5426], ["N", 0.1708, 0.6641, 0.5272], ["N", 0.3401, 0.0009, 0.5286], ["N", 0.1514, 0.155, 0.5278], ["N", 0.3352, 0.4954, 0.5279], ["N", 0.4947, 0.8276, 0.5285], ["N", 0.4906, 0.3221, 0.53], ["N", 0.6637, 0.6643, 0.5269], ["N", 0.8327, 0.0018, 0.5269], ["N", 0.6697, 0.1651, 0.5302], ["N", 0.8253, 0.5056, 0.5302], ["N", 0.0084, 0.8322, 0.5251], ["N", 0.9997, 0.3409, 0.5281], ["Ga", 0.1669, 0.6639, 0.4894], ["Ga", 0.3371, 0.0029, 0.49], ["Ga", 0.1657, 0.1634, 0.4895], ["Ga", 0.3364, 0.502, 0.4898], ["Ga", 0.497, 0.8332, 0.4901], ["Ga", 0.4996, 0.3318, 0.4917], ["Ga", 0.6661, 0.6642, 0.4891], ["Ga", 0.835, 0.0028, 0.4892], ["Ga", 0.6669, 0.1668, 0.4918], ["Ga", 0.831, 0.4999, 0.4915], ["Ga", 0.9995, 0.8327, 0.4881], ["Ga", 0.9974, 0.3341, 0.4897], ["N", 0.0, 0.5, 0.4779], ["N", 0.1667, 0.8333, 0.4779], ["N", 0.0, 0.0, 0.4779], ["N", 0.1667, 0.3333, 0.4779], ["N", 0.3333, 0.6667, 0.4779], ["N", 0.3333, 0.1667, 0.4779], ["N", 0.5, 0.5, 0.4779], ["N", 0.6667, 0.8333, 0.4779], ["N", 0.5, 0.0, 0.4779], ["N", 0.6667, 0.3333, 0.4779], ["N", 0.8333, 0.6667, 0.4779], ["N", 0.8333, 0.1667, 0.4779], ["Ga", 0.0, 0.5, 0.4402], ["Ga", 0.1667, 0.8333, 0.4402], ["Ga", 0.0, 0.0, 0.4402], ["Ga", 0.1667, 0.3333, 0.4402], ["Ga", 0.3333, 0.6667, 0.4402], ["Ga", 0.3333, 0.1667, 0.4402], ["Ga", 0.5, 0.5, 0.4402], ["Ga", 0.6667, 0.8333, 0.4402], ["Ga", 0.5, 0.0, 0.4402], ["Ga", 0.6667, 0.3333, 0.4402], ["Ga", 0.8333, 0.6667, 0.4402], ["Ga", 0.8333, 0.1667, 0.4402], ["N", 0.1667, 0.6667, 0.4279], ["N", 0.3333, 1.0, 0.4279], ["N", 0.1667, 0.1667, 0.4279], ["N", 0.3333, 0.5, 0.4279], ["N", 0.5, 0.8333, 0.4279], ["N", 0.5, 0.3333, 0.4279], ["N", 0.6667, 0.6667, 0.4279], ["N", 0.8333, 1.0, 0.4279], ["N", 0.6667, 0.1667, 0.4279], ["N", 0.8333, 0.5, 0.4279], ["N", 0.0, 0.8333, 0.4279], ["N", 1.0, 0.3333, 0.4279], ["Ga", 0.1667, 0.6667, 0.3902], ["Ga", 0.3333, 1.0, 0.3902], ["Ga", 0.1667, 0.1667, 0.3902], ["Ga", 0.3333, 0.5, 0.3902], ["Ga", 0.5, 0.8333, 0.3902], ["Ga", 0.5, 0.3333, 0.3902], ["Ga", 0.6667, 0.6667, 0.3902], ["Ga", 0.8333, 1.0, 0.3902], ["Ga", 0.6667, 0.1667, 0.3902], ["Ga", 0.8333, 0.5, 0.3902], ["Ga", 0.0, 0.8333, 0.3902], ["Ga", 1.0, 0.3333, 0.3902], ["N", 0.0, 0.5, 0.3779], ["N", 0.1667, 0.8333, 0.3779], ["N", 0.0, 0.0, 0.3779], ["N", 0.1667, 0.3333, 0.3779], ["N", 0.3333, 0.6667, 0.3779], ["N", 0.3333, 0.1667, 0.3779], ["N", 0.5, 0.5, 0.3779], ["N", 0.6667, 0.8333, 0.3779], ["N", 0.5, 0.0, 0.3779], ["N", 0.6667, 0.3333, 0.3779], ["N", 0.8333, 0.6667, 0.3779], ["N", 0.8333, 0.1667, 0.3779], ["Ga", 0.0, 0.5, 0.3402], ["Ga", 0.1667, 0.8333, 0.3402], ["Ga", 0.0, 0.0, 0.3402], ["Ga", 0.1667, 0.3333, 0.3402], ["Ga", 0.3333, 0.6667, 0.3402], ["Ga", 0.3333, 0.1667, 0.3402], ["Ga", 0.5, 0.5, 0.3402], ["Ga", 0.6667, 0.8333, 0.3402], ["Ga", 0.5, 0.0, 0.3402], ["Ga", 0.6667, 0.3333, 0.3402], ["Ga", 0.8333, 0.6667, 0.3402], ["Ga", 0.8333, 0.1667, 0.3402], ["N", 0.1667, 0.6667, 0.3278], ["N", 0.3333, 1.0, 0.3278], ["N", 0.1667, 0.1667, 0.3278], ["N", 0.3333, 0.5, 0.3278], ["N", 0.5, 0.8333, 0.3278], ["N", 0.5, 0.3333, 0.3278], ["N", 0.6667, 0.6667, 0.3278], ["N", 0.8333, 1.0, 0.3278], ["N", 0.6667, 0.1667, 0.3278], ["N", 0.8333, 0.5, 0.3278], ["N", 0.0, 0.8333, 0.3278], ["N", 1.0, 0.3333, 0.3278], ["H", 0.3333, 1.0, 0.3082], ["H", 0.1667, 0.1667, 0.3082], ["H", 0.3333, 0.5, 0.3082], ["H", 0.5, 0.8333, 0.3082], ["H", 0.6667, 0.6667, 0.3082], ["H", 0.6667, 0.1667, 0.3082], ["H", 0.8333, 0.5, 0.3082], ["H", 0.0, 0.8333, 0.3082], ["H", 1.0, 0.3333, 0.3082], ["Ga", 0.999, 0.5019, 0.0111], ["Ga", 0.1615, 0.8353, 0.9987], ["Ga", 0.0077, 0.0101, 0.0013], ["Ga", 0.1607, 0.3386, 0.9987], ["Ga", 0.3319, 0.6698, 0.9967], ["Ga", 0.3442, 0.164, 0.9988], ["Ga", 0.4919, 0.4955, 0.9974], ["Ga", 0.6711, 0.8292, 0.9962], ["Ga", 0.5098, 0.0017, 0.9982], ["Ga", 0.6774, 0.3371, 0.9958], ["Ga", 0.832, 0.6683, 0.0009], ["Ga", 0.8313, 0.1677, 0.0134], ["N", 0.1671, 0.6706, 0.0123], ["N", 0.3362, 0.9936, 0.0114], ["N", 0.1783, 0.1774, 0.0118], ["N", 0.3294, 0.5033, 0.011], ["N", 0.5041, 0.8315, 0.0102], ["N", 0.5086, 0.3356, 0.0102], ["N", 0.6611, 0.6622, 0.0114], ["N", 0.8342, 0.0007, 0.0132], ["N", 0.6656, 0.1711, 0.0131], ["N", 0.8315, 0.5006, 0.0136], ["N", 0.9992, 0.838, 0.0127], ["N", 0.0002, 0.3351, 0.0155], ["Ga", 0.1719, 0.6719, 0.0508], ["Ga", 0.3336, 0.9995, 0.0493], ["Ga", 0.1697, 0.1689, 0.0495], ["Ga", 0.334, 0.5012, 0.0489], ["Ga", 0.5012, 0.8329, 0.0485], ["Ga", 0.5008, 0.3344, 0.0485], ["Ga", 0.6644, 0.6656, 0.0492], ["Ga", 0.8328, 0.994, 0.0512], ["Ga", 0.6605, 0.1672, 0.0512], ["Ga", 0.8286, 0.4995, 0.0513], ["Ga", 0.0005, 0.8335, 0.0501], ["Ga", 0.004, 0.3345, 0.0534], ["N", 0.0, 0.5, 0.0623], ["N", 0.1667, 0.8333, 0.0623], ["N", 0.0, 0.0, 0.0623], ["N", 0.1667, 0.3333, 0.0623], ["N", 0.3333, 0.6667, 0.0623], ["N", 0.3333, 0.1667, 0.0623], ["N", 0.5, 0.5, 0.0623], ["N", 0.6667, 0.8333, 0.0623], ["N", 0.5, 0.0, 0.0623], ["N", 0.6667, 0.3333, 0.0623], ["N", 0.8333, 0.6667, 0.0623], ["N", 0.8333, 0.1667, 0.0623], ["Ga", 0.0, 0.5, 0.1], ["Ga", 0.1667, 0.8333, 0.1], ["Ga", 0.0, 0.0, 0.1], ["Ga", 0.1667, 0.3333, 0.1], ["Ga", 0.3333, 0.6667, 0.1], ["Ga", 0.3333, 0.1667, 0.1], ["Ga", 0.5, 0.5, 0.1], ["Ga", 0.6667, 0.8333, 0.1], ["Ga", 0.5, 0.0, 0.1], ["Ga", 0.6667, 0.3333, 0.1], ["Ga", 0.8333, 0.6667, 0.1], ["Ga", 0.8333, 0.1667, 0.1], ["N", 0.1667, 0.6667, 0.1123], ["N", 0.3333, 1.0, 0.1123], ["N", 0.1667, 0.1667, 0.1123], ["N", 0.3333, 0.5, 0.1123], ["N", 0.5, 0.8333, 0.1123], ["N", 0.5, 0.3333, 0.1123], ["N", 0.6667, 0.6667, 0.1123], ["N", 0.8333, 1.0, 0.1123], ["N", 0.6667, 0.1667, 0.1123], ["N", 0.8333, 0.5, 0.1123], ["N", 0.0, 0.8333, 0.1123], ["N", 1.0, 0.3333, 0.1123], ["Ga", 0.1667, 0.6667, 0.15], ["Ga", 0.3333, 1.0, 0.15], ["Ga", 0.1667, 0.1667, 0.15], ["Ga", 0.3333, 0.5, 0.15], ["Ga", 0.5, 0.8333, 0.15], ["Ga", 0.5, 0.3333, 0.15], ["Ga", 0.6667, 0.6667, 0.15], ["Ga", 0.8333, 1.0, 0.15], ["Ga", 0.6667, 0.1667, 0.15], ["Ga", 0.8333, 0.5, 0.15], ["Ga", 0.0, 0.8333, 0.15], ["Ga", 1.0, 0.3333, 0.15], ["N", 0.0, 0.5, 0.1623], ["N", 0.1667, 0.8333, 0.1623], ["N", 0.0, 0.0, 0.1623], ["N", 0.1667, 0.3333, 0.1623], ["N", 0.3333, 0.6667, 0.1623], ["N", 0.3333, 0.1667, 0.1623], ["N", 0.5, 0.5, 0.1623], ["N", 0.6667, 0.8333, 0.1623], ["N", 0.5, 0.0, 0.1623], ["N", 0.6667, 0.3333, 0.1623], ["N", 0.8333, 0.6667, 0.1623], ["N", 0.8333, 0.1667, 0.1623], ["Ga", 0.0, 0.5, 0.2], ["Ga", 0.1667, 0.8333, 0.2], ["Ga", 0.0, 0.0, 0.2], ["Ga", 0.1667, 0.3333, 0.2], ["Ga", 0.3333, 0.6667, 0.2], ["Ga", 0.3333, 0.1667, 0.2], ["Ga", 0.5, 0.5, 0.2], ["Ga", 0.6667, 0.8333, 0.2], ["Ga", 0.5, 0.0, 0.2], ["Ga", 0.6667, 0.3333, 0.2], ["Ga", 0.8333, 0.6667, 0.2], ["Ga", 0.8333, 0.1667, 0.2], ["N", 0.1667, 0.6667, 0.2123], ["N", 0.3333, 1.0, 0.2123], ["N", 0.1667, 0.1667, 0.2123], ["N", 0.3333, 0.5, 0.2123], ["N", 0.5, 0.8333, 0.2123], ["N", 0.5, 0.3333, 0.2123], ["N", 0.6667, 0.6667, 0.2123], ["N", 0.8333, 1.0, 0.2123], ["N", 0.6667, 0.1667, 0.2123], ["N", 0.8333, 0.5, 0.2123], ["N", 0.0, 0.8333, 0.2123], ["N", 1.0, 0.3333, 0.2123], ["H", 0.3333, 1.0, 0.232], ["H", 0.1667, 0.1667, 0.232], ["H", 0.3333, 0.5, 0.232], ["H", 0.5, 0.8333, 0.232], ["H", 0.6667, 0.6667, 0.232], ["H", 0.6667, 0.1667, 0.232], ["H", 0.8333, 0.5, 0.232], ["H", 0.0, 0.8333, 0.232], ["H", 1.0, 0.3333, 0.232], ["O", 0.6893, 0.4174, 0.8994], ["Sr", 0.5963, 0.7978, 0.7279], ["La", 0.9602, 0.8362, 0.7208], ["O", 0.5867, 0.2919, 0.726], ["O", 0.2679, 0.0971, 0.7832], ["O", 0.5383, 0.5902, 0.7985], ["Sr", 0.556, 0.523, 0.8704], ["O", 0.1948, 0.9347, 0.8563], ["Sr", 0.6354, 0.2067, 0.9208], ["O", 0.7159, 0.662, 0.6248], ["O", 0.8752, 0.8357, 0.5663], ["O", 0.8098, 0.6464, 0.8574], ["O", 0.1365, 0.5208, 0.7372], ["Sr", 0.9058, 0.7551, 0.6559], ["O", 0.8106, 0.1372, 0.9139], ["O", 0.7726, 0.427, 0.6831], ["O", 0.8843, 0.3207, 0.6277], ["Sr", 0.0848, 0.399, 0.5963], ["O", 0.0973, 0.06, 0.9157], ["O", 0.6297, 0.9892, 0.8537], ["O", 0.5581, 0.0262, 0.9638], ["O", 0.8282, 0.8757, 0.7534], ["O", 0.0947, 0.5084, 0.9144], ["Sr", 0.8318, 0.5393, 0.6015], ["La", 0.9492, 0.8597, 0.9401], ["O", 0.6591, 0.3136, 0.5796], ["O", 0.098, 0.3863, 0.6761], ["O", 0.3983, 0.0719, 0.9029], ["O", 0.7185, 0.0458, 0.6805], ["O", 0.4377, 0.7036, 0.6295], ["Sr", 0.9387, 0.1555, 0.6569], ["O", 0.0043, 0.3791, 0.8589], ["Sr", 0.213, 0.8472, 0.7859], ["La", 0.0272, 0.5657, 0.9495], ["Sr", 0.382, 0.8888, 0.8692], ["O", 0.9813, 0.0922, 0.8647], ["O", 0.8068, 0.6135, 0.7411], ["Sr", 0.2877, 0.7782, 0.6062], ["O", 0.2465, 0.1096, 0.5753], ["La", 0.9051, 0.551, 0.8806], ["Sr", 0.5997, 0.1754, 0.6835], ["O", 0.0211, 0.0464, 0.9669], ["O", 0.5015, 0.9659, 0.5787], ["O", 0.0427, 0.6644, 0.6306], ["Sr", 0.8933, 0.4698, 0.7264], ["O", 0.115, 0.1203, 0.7343], ["La", 0.7642, 0.6885, 0.7794], ["Sr", 0.3385, 0.1154, 0.7364], ["La", 0.3523, 0.9314, 0.9409], ["O", 0.7447, 0.7487, 0.6923], ["O", 0.9398, 0.6601, 0.9194], ["Sr", 0.6678, 0.8921, 0.8938], ["Sr", 0.8224, 0.0987, 0.9576], ["O", 0.6052, 0.6567, 0.9119], ["O", 0.3212, 0.6306, 0.5772], ["La", 0.0341, 0.2788, 0.8963], ["O", 0.8937, 0.1763, 0.5763], ["O", 0.7294, 0.8513, 0.9627], ["O", 0.2922, 0.6727, 0.8094], ["O", 0.029, 0.6875, 0.6955], ["La", 0.5976, 0.4807, 0.7089], ["O", 0.7344, 0.3545, 0.9617], ["O", 0.2049, 0.2899, 0.621], ["O", 0.3482, 0.33, 0.849], ["O", 0.5394, 0.5172, 0.5763], ["O", 0.1062, 0.3401, 0.9651], ["La", 0.8491, 0.137, 0.8371], ["O", 0.8425, 0.6516, 0.9665], ["La", 0.2331, 0.2355, 0.9459], ["Sr", 0.5497, 0.7899, 0.8208], ["O", 0.1558, 0.8604, 0.7417], ["La", 0.6011, 0.7299, 0.5991], ["La", 0.2595, 0.7669, 0.7134], ["O", 0.4709, 0.1595, 0.6369], ["La", 0.2477, 0.1297, 0.8782], ["O", 0.4015, 0.7937, 0.7516], ["La", 0.372, 0.6009, 0.9253], ["La", 0.6922, 0.1382, 0.6058], ["Sr", 0.207, 0.3609, 0.7153], ["La", 0.3113, 0.5704, 0.7688], ["O", 0.3405, 0.0104, 0.6942], ["O", 0.357, 0.1409, 0.964], ["O", 0.1321, 0.8178, 0.9631], ["Sr", 0.0298, 0.049, 0.603], ["O", 0.7449, 0.972, 0.6222], ["Sr", 0.3187, 0.4777, 0.6538], ["O", 0.3762, 0.3395, 0.684], ["O", 0.4325, 0.7324, 0.6907], ["Sr", 0.3911, 0.3231, 0.8039], ["La", 0.6641, 0.5243, 0.9377], ["La", 0.2861, 0.1189, 0.6625], ["O", 0.4364, 0.8254, 0.9113], ["O", 0.1869, 0.3451, 0.7984], ["La", 0.2374, 0.4807, 0.8372], ["O", 0.9872, 0.8266, 0.7951], ["O", 0.4333, 0.6537, 0.8593], ["Sr", 0.9633, 0.875, 0.8398], ["O", 0.4552, 0.533, 0.7372], ["O", 0.4598, 0.4769, 0.9619], ["O", 0.0115, 0.5477, 0.5754], ["O", 0.2789, 0.3681, 0.9075], ["La", 0.9772, 0.497, 0.6623], ["Sr", 0.4301, 0.2903, 0.6008], ["La", 0.6192, 0.8309, 0.6632], ["O", 0.0471, 0.0022, 0.65], ["O", 0.2953, 0.6797, 0.9622], ["O", 0.8297, 0.9684, 0.8122], ["La", 0.0459, 0.062, 0.7763]]}, "structure_after_r2scan": {"lattice_angstrom": [[9.567, 5.524, 0.0], [-9.567, 5.524, 0.0], [0.0, 0.0, 51.941]], "sites_fractional": [["Ga", 0.9961, 0.5115, 0.5404], ["Ga", 0.1717, 0.8334, 0.5337], ["Ga", 0.9825, 0.9881, 0.5395], ["Ga", 0.1439, 0.3158, 0.5388], ["Ga", 0.3297, 0.6573, 0.5437], ["Ga", 0.3184, 0.154, 0.5422], ["Ga", 0.4962, 0.4949, 0.5423], ["Ga", 0.6764, 0.8323, 0.5367], ["Ga", 0.5071, 0.996, 0.5452], ["Ga", 0.6626, 0.3293, 0.545], ["Ga", 0.8282, 0.6807, 0.5393], ["Ga", 0.8509, 0.1756, 0.5406], ["N", 0.1713, 0.6675, 0.5271], ["N", 0.3413, 0.9999, 0.5288], ["N", 0.1541, 0.1552, 0.5275], ["N", 0.3219, 0.4854, 0.5298], ["N", 0.5008, 0.8267, 0.53], ["N", 0.4922, 0.3232, 0.5301], ["N", 0.6574, 0.6596, 0.5259], ["N", 0.8306, 0.0043, 0.5257], ["N", 0.6728, 0.1664, 0.5308], ["N", 0.8231, 0.5052, 0.5295], ["N", 0.0048, 0.834, 0.5267], ["N", 0.9983, 0.3473, 0.5261], ["Ga", 0.1674, 0.6644, 0.4898], ["Ga", 0.3373, 0.0026, 0.4905], ["Ga", 0.166, 0.1655, 0.4902], ["Ga", 0.3328, 0.4988, 0.4915], ["Ga", 0.499, 0.8328, 0.4915], ["Ga", 0.4995, 0.3321, 0.492], ["Ga", 0.6648, 0.6648, 0.4892], ["Ga", 0.8331, 0.0016, 0.489], ["Ga", 0.6675, 0.1669, 0.4923], ["Ga", 0.8305, 0.4996, 0.4914], ["Ga", 0.9996, 0.8332, 0.489], ["Ga", 0.9993, 0.3351, 0.4895], ["N", 0.0, 0.5, 0.4779], ["N", 0.1667, 0.8333, 0.4779], ["N", 0.0, 0.0, 0.4779], ["N", 0.1667, 0.3333, 0.4779], ["N", 0.3333, 0.6667, 0.4779], ["N", 0.3333, 0.1667, 0.4779], ["N", 0.5, 0.5, 0.4779], ["N", 0.6667, 0.8333, 0.4779], ["N", 0.5, 0.0, 0.4779], ["N", 0.6667, 0.3333, 0.4779], ["N", 0.8333, 0.6667, 0.4779], ["N", 0.8333, 0.1667, 0.4779], ["Ga", 0.0, 0.5, 0.4402], ["Ga", 0.1667, 0.8333, 0.4402], ["Ga", 0.0, 0.0, 0.4402], ["Ga", 0.1667, 0.3333, 0.4402], ["Ga", 0.3333, 0.6667, 0.4402], ["Ga", 0.3333, 0.1667, 0.4402], ["Ga", 0.5, 0.5, 0.4402], ["Ga", 0.6667, 0.8333, 0.4402], ["Ga", 0.5, 0.0, 0.4402], ["Ga", 0.6667, 0.3333, 0.4402], ["Ga", 0.8333, 0.6667, 0.4402], ["Ga", 0.8333, 0.1667, 0.4402], ["N", 0.1667, 0.6667, 0.4279], ["N", 0.3333, 1.0, 0.4279], ["N", 0.1667, 0.1667, 0.4279], ["N", 0.3333, 0.5, 0.4279], ["N", 0.5, 0.8333, 0.4279], ["N", 0.5, 0.3333, 0.4279], ["N", 0.6667, 0.6667, 0.4279], ["N", 0.8333, 1.0, 0.4279], ["N", 0.6667, 0.1667, 0.4279], ["N", 0.8333, 0.5, 0.4279], ["N", 0.0, 0.8333, 0.4279], ["N", 1.0, 0.3333, 0.4279], ["Ga", 0.1667, 0.6667, 0.3902], ["Ga", 0.3333, 1.0, 0.3902], ["Ga", 0.1667, 0.1667, 0.3902], ["Ga", 0.3333, 0.5, 0.3902], ["Ga", 0.5, 0.8333, 0.3902], ["Ga", 0.5, 0.3333, 0.3902], ["Ga", 0.6667, 0.6667, 0.3902], ["Ga", 0.8333, 1.0, 0.3902], ["Ga", 0.6667, 0.1667, 0.3902], ["Ga", 0.8333, 0.5, 0.3902], ["Ga", 0.0, 0.8333, 0.3902], ["Ga", 1.0, 0.3333, 0.3902], ["N", 0.0, 0.5, 0.3779], ["N", 0.1667, 0.8333, 0.3779], ["N", 0.0, 0.0, 0.3779], ["N", 0.1667, 0.3333, 0.3779], ["N", 0.3333, 0.6667, 0.3779], ["N", 0.3333, 0.1667, 0.3779], ["N", 0.5, 0.5, 0.3779], ["N", 0.6667, 0.8333, 0.3779], ["N", 0.5, 0.0, 0.3779], ["N", 0.6667, 0.3333, 0.3779], ["N", 0.8333, 0.6667, 0.3779], ["N", 0.8333, 0.1667, 0.3779], ["Ga", 0.0, 0.5, 0.3402], ["Ga", 0.1667, 0.8333, 0.3402], ["Ga", 0.0, 0.0, 0.3402], ["Ga", 0.1667, 0.3333, 0.3402], ["Ga", 0.3333, 0.6667, 0.3402], ["Ga", 0.3333, 0.1667, 0.3402], ["Ga", 0.5, 0.5, 0.3402], ["Ga", 0.6667, 0.8333, 0.3402], ["Ga", 0.5, 0.0, 0.3402], ["Ga", 0.6667, 0.3333, 0.3402], ["Ga", 0.8333, 0.6667, 0.3402], ["Ga", 0.8333, 0.1667, 0.3402], ["N", 0.1667, 0.6667, 0.3278], ["N", 0.3333, 1.0, 0.3278], ["N", 0.1667, 0.1667, 0.3278], ["N", 0.3333, 0.5, 0.3278], ["N", 0.5, 0.8333, 0.3278], ["N", 0.5, 0.3333, 0.3278], ["N", 0.6667, 0.6667, 0.3278], ["N", 0.8333, 1.0, 0.3278], ["N", 0.6667, 0.1667, 0.3278], ["N", 0.8333, 0.5, 0.3278], ["N", 0.0, 0.8333, 0.3278], ["N", 1.0, 0.3333, 0.3278], ["H", 0.3333, 1.0, 0.3082], ["H", 0.1667, 0.1667, 0.3082], ["H", 0.3333, 0.5, 0.3082], ["H", 0.5, 0.8333, 0.3082], ["H", 0.6667, 0.6667, 0.3082], ["H", 0.6667, 0.1667, 0.3082], ["H", 0.8333, 0.5, 0.3082], ["H", 0.0, 0.8333, 0.3082], ["H", 1.0, 0.3333, 0.3082], ["Ga", 0.9993, 0.5014, 0.01], ["Ga", 0.1588, 0.8338, 0.9983], ["Ga", 0.0064, 0.0088, 0.0008], ["Ga", 0.1619, 0.3376, 0.9983], ["Ga", 0.3298, 0.6686, 0.9965], ["Ga", 0.3437, 0.1638, 0.9983], ["Ga", 0.4907, 0.4945, 0.9969], ["Ga", 0.6689, 0.8281, 0.9961], ["Ga", 0.5074, 0.0003, 0.9978], ["Ga", 0.6784, 0.3364, 0.9955], ["Ga", 0.8299, 0.6676, 0.0004], ["Ga", 0.8318, 0.1677, 0.0122], ["N", 0.1662, 0.6706, 0.0125], ["N", 0.3346, 0.993, 0.0113], ["N", 0.1777, 0.176, 0.0117], ["N", 0.3291, 0.5027, 0.0111], ["N", 0.5027, 0.8308, 0.0103], ["N", 0.509, 0.3352, 0.0101], ["N", 0.6596, 0.6615, 0.0114], ["N", 0.8334, 0.0001, 0.0131], ["N", 0.6652, 0.1698, 0.013], ["N", 0.8318, 0.5006, 0.0134], ["N", 0.9972, 0.8367, 0.0127], ["N", 0.0005, 0.3348, 0.0152], ["Ga", 0.1713, 0.6716, 0.0505], ["Ga", 0.3333, 0.9992, 0.0489], ["Ga", 0.1698, 0.1688, 0.0491], ["Ga", 0.3339, 0.5012, 0.0486], ["Ga", 0.5008, 0.8327, 0.0482], ["Ga", 0.5011, 0.3343, 0.0482], ["Ga", 0.6641, 0.6655, 0.0489], ["Ga", 0.8327, 0.9945, 0.0508], ["Ga", 0.6608, 0.1671, 0.0508], ["Ga", 0.8291, 0.4997, 0.0508], ["Ga", 0.0001, 0.8334, 0.0498], ["Ga", 0.0037, 0.3345, 0.0528], ["N", 0.0, 0.5, 0.0623], ["N", 0.1667, 0.8333, 0.0623], ["N", 0.0, 0.0, 0.0623], ["N", 0.1667, 0.3333, 0.0623], ["N", 0.3333, 0.6667, 0.0623], ["N", 0.3333, 0.1667, 0.0623], ["N", 0.5, 0.5, 0.0623], ["N", 0.6667, 0.8333, 0.0623], ["N", 0.5, 0.0, 0.0623], ["N", 0.6667, 0.3333, 0.0623], ["N", 0.8333, 0.6667, 0.0623], ["N", 0.8333, 0.1667, 0.0623], ["Ga", 0.0, 0.5, 0.1], ["Ga", 0.1667, 0.8333, 0.1], ["Ga", 0.0, 0.0, 0.1], ["Ga", 0.1667, 0.3333, 0.1], ["Ga", 0.3333, 0.6667, 0.1], ["Ga", 0.3333, 0.1667, 0.1], ["Ga", 0.5, 0.5, 0.1], ["Ga", 0.6667, 0.8333, 0.1], ["Ga", 0.5, 0.0, 0.1], ["Ga", 0.6667, 0.3333, 0.1], ["Ga", 0.8333, 0.6667, 0.1], ["Ga", 0.8333, 0.1667, 0.1], ["N", 0.1667, 0.6667, 0.1123], ["N", 0.3333, 1.0, 0.1123], ["N", 0.1667, 0.1667, 0.1123], ["N", 0.3333, 0.5, 0.1123], ["N", 0.5, 0.8333, 0.1123], ["N", 0.5, 0.3333, 0.1123], ["N", 0.6667, 0.6667, 0.1123], ["N", 0.8333, 1.0, 0.1123], ["N", 0.6667, 0.1667, 0.1123], ["N", 0.8333, 0.5, 0.1123], ["N", 0.0, 0.8333, 0.1123], ["N", 1.0, 0.3333, 0.1123], ["Ga", 0.1667, 0.6667, 0.15], ["Ga", 0.3333, 1.0, 0.15], ["Ga", 0.1667, 0.1667, 0.15], ["Ga", 0.3333, 0.5, 0.15], ["Ga", 0.5, 0.8333, 0.15], ["Ga", 0.5, 0.3333, 0.15], ["Ga", 0.6667, 0.6667, 0.15], ["Ga", 0.8333, 1.0, 0.15], ["Ga", 0.6667, 0.1667, 0.15], ["Ga", 0.8333, 0.5, 0.15], ["Ga", 0.0, 0.8333, 0.15], ["Ga", 1.0, 0.3333, 0.15], ["N", 0.0, 0.5, 0.1623], ["N", 0.1667, 0.8333, 0.1623], ["N", 0.0, 0.0, 0.1623], ["N", 0.1667, 0.3333, 0.1623], ["N", 0.3333, 0.6667, 0.1623], ["N", 0.3333, 0.1667, 0.1623], ["N", 0.5, 0.5, 0.1623], ["N", 0.6667, 0.8333, 0.1623], ["N", 0.5, 0.0, 0.1623], ["N", 0.6667, 0.3333, 0.1623], ["N", 0.8333, 0.6667, 0.1623], ["N", 0.8333, 0.1667, 0.1623], ["Ga", 0.0, 0.5, 0.2], ["Ga", 0.1667, 0.8333, 0.2], ["Ga", 0.0, 0.0, 0.2], ["Ga", 0.1667, 0.3333, 0.2], ["Ga", 0.3333, 0.6667, 0.2], ["Ga", 0.3333, 0.1667, 0.2], ["Ga", 0.5, 0.5, 0.2], ["Ga", 0.6667, 0.8333, 0.2], ["Ga", 0.5, 0.0, 0.2], ["Ga", 0.6667, 0.3333, 0.2], ["Ga", 0.8333, 0.6667, 0.2], ["Ga", 0.8333, 0.1667, 0.2], ["N", 0.1667, 0.6667, 0.2123], ["N", 0.3333, 1.0, 0.2123], ["N", 0.1667, 0.1667, 0.2123], ["N", 0.3333, 0.5, 0.2123], ["N", 0.5, 0.8333, 0.2123], ["N", 0.5, 0.3333, 0.2123], ["N", 0.6667, 0.6667, 0.2123], ["N", 0.8333, 1.0, 0.2123], ["N", 0.6667, 0.1667, 0.2123], ["N", 0.8333, 0.5, 0.2123], ["N", 0.0, 0.8333, 0.2123], ["N", 1.0, 0.3333, 0.2123], ["H", 0.3333, 1.0, 0.232], ["H", 0.1667, 0.1667, 0.232], ["H", 0.3333, 0.5, 0.232], ["H", 0.5, 0.8333, 0.232], ["H", 0.6667, 0.6667, 0.232], ["H", 0.6667, 0.1667, 0.232], ["H", 0.8333, 0.5, 0.232], ["H", 0.0, 0.8333, 0.232], ["H", 1.0, 0.3333, 0.232], ["O", 0.6754, 0.4086, 0.8991], ["Sr", 0.5922, 0.8093, 0.7326], ["La", 0.9639, 0.8625, 0.7217], ["O", 0.6009, 0.319, 0.7263], ["O", 0.2886, 0.1227, 0.782], ["O", 0.534, 0.6049, 0.7967], ["Sr", 0.5526, 0.5249, 0.8691], ["O", 0.1915, 0.9404, 0.8557], ["Sr", 0.6231, 0.1979, 0.9195], ["O", 0.7328, 0.6688, 0.6249], ["O", 0.8365, 0.8367, 0.5633], ["O", 0.8056, 0.6351, 0.856], ["O", 0.1356, 0.5346, 0.7356], ["Sr", 0.9156, 0.7675, 0.6572], ["O", 0.7922, 0.1197, 0.9128], ["O", 0.7821, 0.45, 0.6823], ["O", 0.8874, 0.34, 0.6251], ["Sr", 0.0995, 0.422, 0.5967], ["O", 0.0784, 0.0579, 0.9145], ["O", 0.6149, 0.9917, 0.8545], ["O", 0.5523, 0.0224, 0.9636], ["O", 0.8373, 0.9101, 0.7543], ["O", 0.074, 0.4943, 0.9146], ["Sr", 0.8388, 0.5298, 0.6043], ["La", 0.9381, 0.8571, 0.9387], ["O", 0.6595, 0.314, 0.5801], ["O", 0.1193, 0.4059, 0.6723], ["O", 0.3824, 0.0644, 0.9038], ["O", 0.7294, 0.0921, 0.6698], ["O", 0.4597, 0.7272, 0.6315], ["Sr", 0.9571, 0.178, 0.6524], ["O", 0.9791, 0.3715, 0.8592], ["Sr", 0.2245, 0.8702, 0.7852], ["La", 0.0067, 0.56, 0.9488], ["Sr", 0.3635, 0.8815, 0.8689], ["O", 0.9875, 0.1015, 0.8618], ["O", 0.8077, 0.6428, 0.7419], ["Sr", 0.3061, 0.7962, 0.6084], ["O", 0.2557, 0.1116, 0.5753], ["La", 0.8934, 0.5341, 0.8792], ["Sr", 0.6061, 0.2027, 0.6839], ["O", 0.0158, 0.0408, 0.9666], ["O", 0.5105, 0.9771, 0.58], ["O", 0.0607, 0.6753, 0.6307], ["Sr", 0.8936, 0.4964, 0.7269], ["O", 0.125, 0.1441, 0.7341], ["La", 0.7741, 0.7285, 0.7812], ["Sr", 0.3501, 0.1431, 0.7355], ["La", 0.3426, 0.9228, 0.9407], ["O", 0.752, 0.7745, 0.6926], ["O", 0.9292, 0.6564, 0.9184], ["Sr", 0.6425, 0.8772, 0.893], ["Sr", 0.8138, 0.0955, 0.9564], ["O", 0.5913, 0.6489, 0.9117], ["O", 0.3122, 0.6382, 0.578], ["La", 0.0174, 0.2657, 0.8954], ["O", 0.9936, 0.2044, 0.5666], ["O", 0.7241, 0.8499, 0.9627], ["O", 0.2715, 0.6605, 0.8111], ["O", 0.036, 0.7074, 0.6954], ["La", 0.6031, 0.5053, 0.7095], ["O", 0.7436, 0.3506, 0.9621], ["O", 0.2158, 0.2984, 0.6203], ["O", 0.35, 0.3339, 0.8481], ["O", 0.5397, 0.5266, 0.5761], ["O", 0.1067, 0.3352, 0.9651], ["La", 0.8309, 0.1237, 0.837], ["O", 0.8315, 0.646, 0.9662], ["La", 0.2232, 0.2255, 0.9447], ["Sr", 0.5296, 0.7881, 0.8208], ["O", 0.1636, 0.8868, 0.742], ["La", 0.6272, 0.7486, 0.6008], ["La", 0.2622, 0.7894, 0.7147], ["O", 0.4854, 0.1625, 0.635], ["La", 0.2437, 0.1341, 0.8766], ["O", 0.3937, 0.8031, 0.7559], ["La", 0.3523, 0.5884, 0.925], ["La", 0.6692, 0.1419, 0.6132], ["Sr", 0.2102, 0.3777, 0.7134], ["La", 0.2982, 0.573, 0.7688], ["O", 0.3444, 0.0324, 0.6941], ["O", 0.3546, 0.1409, 0.9637], ["O", 0.1239, 0.8151, 0.9632], ["Sr", 0.0472, 0.0647, 0.6018], ["O", 0.7683, 0.9912, 0.618], ["Sr", 0.3378, 0.4872, 0.6512], ["O", 0.3876, 0.3527, 0.683], ["O", 0.4656, 0.802, 0.6951], ["Sr", 0.4073, 0.345, 0.8028], ["La", 0.6531, 0.5201, 0.9363], ["La", 0.2913, 0.1311, 0.662], ["O", 0.4148, 0.8121, 0.9109], ["O", 0.1877, 0.3455, 0.7976], ["La", 0.225, 0.4737, 0.8374], ["O", 0.0029, 0.8579, 0.7954], ["O", 0.4241, 0.6522, 0.8598], ["Sr", 0.9579, 0.872, 0.84], ["O", 0.4432, 0.5446, 0.7352], ["O", 0.4535, 0.4709, 0.962], ["O", 0.0024, 0.5448, 0.5741], ["O", 0.2647, 0.3606, 0.9068], ["La", 0.9903, 0.514, 0.6632], ["Sr", 0.4378, 0.3002, 0.5997], ["La", 0.6301, 0.8598, 0.6652], ["O", 0.058, 0.0149, 0.6494], ["O", 0.289, 0.6761, 0.9625], ["O", 0.7944, 0.9358, 0.8156], ["La", 0.0691, 0.0924, 0.7763]]}, "definitions": "The barrier for holes is the channel's valence edge less the insulator's, and that for electrons is the insulator's conduction edge less the channel's. By our own rule, the glass's valence edge passes over one filled level for every 20 anions, which in oxides usually puts it 0.2 to 0.7 eV under the highest, and with nitrogen can put it further. Its conduction edge passes over up to as many empty levels that are spread over fewer than ten atoms.", "run_times": ["r²SCAN and HSE06 on the channel's crystal (4 atoms): 11 s on 16 vCPUs (Intel Xeon).", "melt, quench and vibrations of the glass with PET-MAD, 6 runs (99 atoms): 923 to 1,396 s each on 4 vCPUs (AMD EPYC, Intel Xeon).", "r²SCAN relaxation of the glass in the DFT code, 6 runs (99 atoms): 155 to 805 s each on 16 vCPUs (AMD EPYC, Intel Xeon).", "levels of the glass in the DFT code, once with HSE06 and twice with dielectric-dependent PBE0, 6 runs (99 atoms): 366 to 593 s each on 16 vCPUs (AMD EPYC).", "melt and quench of the insulator on the channel with PET-MAD, 10 runs (276 atoms): 1,069 to 6,337 s each on 16 vCPUs (AMD EPYC).", "r²SCAN relaxation of the stack in the DFT code, 10 runs (366 atoms): 748 to 1,651 s each on 16 vCPUs (Intel Xeon)."]}